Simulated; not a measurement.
{"formula": "NaGd3Ti2Sb2O14", "space_group": "C2/m", "property": "orbital make-up of the electronic states", "method": {"name": "r²SCAN, with Löwdin's projections of the states", "program": "our DFT code", "known_error": "In our tests on 61 crystals, our DFT code and VASP agreed within 0.05 eV on a centre and 1 point on a share nine times in ten, but another choice of orbitals often changes a share by 10 to 60% of itself, and typically moves a centre by 0.1 eV, or by 0.3 for an early metal's d and 0.7 for a metal's p."}, "notes": ["Our DFT code projects the states on free atoms' orbitals, made orthogonal by Löwdin's method, and our own script averages over energy, so counts and shares are approximate.", "A shell's centre is the mean energy of the middle 80% of its filled states, over all its element's atoms, and its marks are the means around their 10% and 90% points. Its count includes its share of the bonds, so a formally empty shell has one too.", "What a shell has below the lowest energy that is counted, as in the 2s bands of N, O and F, is left out, so its count can be short.", "r²SCAN puts Gd's filled 4f states about 3 eV too high, and its empty ones too low.", "Energies are from the valence-band top, and states are counted down to −12 eV, or −17 for Sb 5s. A shell may have gaps between its marks, so its centre is a mean and needn't be a level. Weight in a distant band can pull a mark far out, and the centre too.", "The shares of the highest filled and the lowest empty state are means over any states that are degenerate with them. Those within 0.3 eV can differ, since a flatter band nearby can outweigh that state.", "The rest of the states lies in shells that aren't named, such as most elements' outer s, or in no orbital, as between the atoms. Most metals' empty p shells aren't projected on, so their neighbours' counts and shares take in part of that weight.", "The d shell of Gd is wide enough to take in part of the neighbours' states, so its weight in the filled states can be too high.", "These states are calculated without spin–orbit coupling, which would split Gd 4f and Sb 5p.", "The remaining notes are on the crystal's structure and ground state.", "The gap in r²SCAN is typically 20 to 30% too narrow, by our tests.", "r²SCAN can choose the wrong magnetic order, or give one to a crystal that really has none."], "caution": "The crystal's structure or ground state is in some doubt; see the notes after the results.", "values": {"filled_shells": {"Gd 5d": {"electrons_per_atom": 1.1, "centre_eV": -2.52, "lower_mark_eV": -4.5, "upper_mark_eV": -1.0}, "Gd 4f": {"electrons_per_atom": 7.1, "centre_eV": -2.39, "lower_mark_eV": -2.7, "upper_mark_eV": -1.7}, "Ti 3d": {"electrons_per_atom": 1.9, "centre_eV": -3.45, "lower_mark_eV": -5.2, "upper_mark_eV": -1.7}, "Sb 5s": {"electrons_per_atom": 0.7, "centre_eV": -8.23, "lower_mark_eV": -8.9, "upper_mark_eV": -5.6}, "Sb 5p": {"electrons_per_atom": 1.0, "centre_eV": -4.98, "lower_mark_eV": -6.2, "upper_mark_eV": -2.9}, "O 2p": {"electrons_per_atom": 5.0, "centre_eV": -2.42, "lower_mark_eV": -5.0, "upper_mark_eV": -0.8}}, "shares_within_0.3_eV_of_the_valence_band_top_percent": {"O 2p": 77, "Gd 4f": 15, "Gd 5d": 3, "the rest": 4}, "shares_within_0.3_eV_of_the_conduction_band_bottom_percent": {"Ti 3d": 77, "O 2p": 12, "Sb 5s": 5, "Gd 5d": 1, "Sb 5p": 1, "the rest": 3}, "shares_of_the_highest_filled_state_percent": {"O 2p": 80, "Gd 4f": 16, "the rest": 4}, "shares_of_the_lowest_empty_state_percent": {"Ti 3d": 68, "O 2p": 16, "Sb 5s": 12, "Gd 5d": 1, "the rest": 4}, "other_spins_edge_below_the_valence_band_top_eV": 0.2, "other_spins_edge_above_the_conduction_band_bottom_eV": 0.0, "top_and_bottom_have_opposite_spins": true}, "structure": {"cell": {"a": 12.477, "b": 7.33, "c": 7.197, "beta": 124.6}, "sites": [["Na", "2a", 0, 0, 0], ["Gd", "2c", 0, 0, 0.5], ["Gd", "4e", 0.25, 0.25, 0], ["Ti", "2b", 0, 0.5, 0], ["Ti", "2d", 0, 0.5, 0.5], ["Sb", "4f", 0.25, 0.25, 0.5], ["O", "4i", 0.1305, 0, 0.8713], ["O", "4i", 0.1727, 0, 0.4278], ["O", "4i", 0.4291, 0, 0.1815], ["O", "8j", 0.1236, 0.2996, 0.5761], ["O", "8j", 0.1297, 0.3081, 0.1784]], "relaxed_in": "r²SCAN", "starting_structure": "a calculated one from the Alexandria database"}, "ground_state": {"method": "r²SCAN", "program": "our DFT code", "energy_above_hull_meV_per_atom": 0, "magnetic_order": "ferrimagnetic", "kind_of_order_is_decided_in_this_method": false}, "notes_on_the_results": {"notes": ["The remaining notes are on the crystal's structure and ground state.", "The magnetic order is undecided, since the lowest states are too close to rank with confidence."]}, "run_times": {"this_property": ["Our DFT code, r²SCAN single point with density of states (22 atoms, 5×5×5 k-mesh, 10×10×10 k-mesh for the density of states, spin-polarised): 3.2 min on 16 vCPUs (Intel Xeon)."]}}